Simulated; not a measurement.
{"formula": "Ca2Rh4CuSb3", "space_group": "P-4m2", "property": "orbital make-up of the electronic states", "method": {"name": "r²SCAN, with Löwdin's projections of the states", "program": "our DFT code", "known_error": "In our tests on 61 crystals, our DFT code and VASP agreed within 0.05 eV on a centre and 1 point on a share nine times in ten, but another choice of orbitals often changes a share by 10 to 60% of itself, and typically moves a centre by 0.1 eV, or by 0.3 for an early metal's d and 0.7 for a metal's p."}, "notes": ["Our DFT code projects the states on free atoms' orbitals, made orthogonal by Löwdin's method, and our own script averages over energy, so counts and shares are approximate.", "A shell's centre is the mean energy of the middle 80% of its filled states, over all its element's atoms, and its marks are the means around their 10% and 90% points. Its count includes its share of the bonds, so a formally empty shell has one too.", "Energies are from the Fermi level, and states are counted down to −12 eV, or −17 for Sb 5s and Sb 5p. A shell may have gaps between its marks, so its centre is a mean and needn't be a level. Weight in a distant band can pull a mark far out, and the centre too.", "Densities of states are of both spins, and are converged to about 5%, except beside narrow peaks and in dips. Those at the Fermi level are averaged over about 0.1 eV, so beside a steep edge they take in its tail.", "The rest of the states lies in shells that aren't named, such as most elements' outer s, or in no orbital, as between the atoms. Most metals' empty p shells aren't projected on, so their neighbours' counts and shares take in part of that weight.", "The empty d shell of Ca is projected on for the shares, and not for the counts.", "The d shell of Ca is wide enough to take in part of the neighbours' states, so its weight at the Fermi level can be too high.", "These states are calculated without spin–orbit coupling, which would split Sb 5p."], "structure": {"cell": {"a": 4.273, "c": 10.935}, "sites": [["Ca", "2g", 0, 0.5, 0.264], ["Rh", "1a", 0, 0, 0], ["Rh", "1b", 0.5, 0.5, 0], ["Rh", "2g", 0, 0.5, 0.6307], ["Cu", "1c", 0.5, 0.5, 0.5], ["Sb", "1d", 0, 0, 0.5], ["Sb", "2g", 0, 0.5, 0.8634]], "relaxed_in": "r²SCAN", "starting_structure": "a calculated one from the Alexandria database"}, "values": {"filled_shells": {"Rh 4d": {"electrons_per_atom": 8.6, "centre_eV": -2.59, "lower_mark_eV": -4.6, "upper_mark_eV": -1.1}, "Cu 3d": {"electrons_per_atom": 9.8, "centre_eV": -2.57, "lower_mark_eV": -3.5, "upper_mark_eV": -1.2}, "Sb 5s": {"electrons_per_atom": 1.6, "centre_eV": -10.34, "lower_mark_eV": -11.0, "upper_mark_eV": -5.9}, "Sb 5p": {"electrons_per_atom": 3.6, "centre_eV": -3.98, "lower_mark_eV": -5.5, "upper_mark_eV": -0.9}}, "states_at_the_fermi_level_per_eV_per_atom": 0.55, "mean_states_per_eV_per_atom_in_ranges_from_the_fermi_level": {"−1.5 to 0 eV": 0.73, "−0.3 to 0 eV": 0.51, "0 to 0.3 eV": 0.51, "0 to 1.5 eV": 0.49}, "shares_at_the_fermi_level_percent": {"Rh 4d": 44, "Sb 5p": 28, "Ca 3d": 12, "Cu 3d": 3, "Sb 5s": 2, "the rest": 10}, "states_at_the_fermi_level_per_eV_per_atom_of_its_element": {"Ca 3d": 0.35, "Rh 4d": 0.61, "Cu 3d": 0.19, "Sb 5s": 0.038, "Sb 5p": 0.53}}, "ground_state": {"method": "r²SCAN", "program": "our DFT code", "energy_above_hull_meV_per_atom": 38, "magnetic_order": "none"}, "notes_on_the_results": {"notes": ["Within 1.5 eV of the Fermi level the density of states, per eV and atom and averaged over about 0.1 eV, is highest (1.45) at −1.40 eV. It stays above half of that from −2.33 to −0.98 eV, which reaches beyond those 1.5 eV. Within 1.5 eV of the Fermi level it is lowest (0.32) at the upper end of that range."]}, "run_times": {"this_property": ["Our DFT code, r²SCAN single point with density of states, 2 runs (10 atoms, 256 k-points, 1,350-point k-mesh for the density of states): 31 to 45 s each on 16 vCPUs (AMD EPYC).", "Of these, the runs added for the analysis of the shells (methods run: r²SCAN) used 8.3 vCPU-minutes.", "Of these, the runs added for the analysis of the Fermi level (methods run: r²SCAN) used 12 vCPU-minutes.", "A calculation may also rest on runs that weren't added for it."]}}